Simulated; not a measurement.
{"formula": "GdScH2Br4", "space_group": "P-6m2", "property": "magnetic ground state among collinear orders", "method": {"name": "r²SCAN+rVV10", "program": "dft", "known_error": "On compounds whose moments are Gd's in our tests, it told rightly whether a magnet has a net moment or is an antiferromagnet in 74 of 88, and gave a net moment to 14 of the 68 antiferromagnets. Its competing phases and elements may have used any of our builds. Put on one zero, their energies agreed within 0.13 meV per atom in nine of ten, but about one magnetic run in fifty ended in another state."}, "notes": ["The moments are spins alone, and a site's is that within a sphere whose radius is about 0.4 of its atom's shortest bond.", "The gap of a halide in r²SCAN+rVV10 is typically 25 to 35% too narrow, by our tests.", "The nearest spins form triangles, whose three spins can't all be opposed. So a non-collinear order, which this search leaves out, may be lower."], "caution": "Some of these results are doubtful; see the notes after them.", "values": {"magnetic_order": "antiferromagnetic", "kind_of_order_is_decided_in_this_method": true, "net_moment_μB_per_formula_unit": 0.0, "site_moments_μB": {"Gd": [6.82, -6.82]}, "list_of_orders": [{"order": "the ground state's order (spins opposed in 2/3 of the Gd–Gd pairs at 3.73 Å, 1/3 at 6.46 Å and none at 13.91 Å)", "energy_meV_per_magnetic_atom": -3.4}, {"order": "spins opposed in 2/3 of the Gd–Gd pairs at 3.73 Å, 2/3 at 6.46 Å and none at 13.91 Å", "energy_meV_per_magnetic_atom": -3.3}, {"order": "spins opposed in 2/3 of the Gd–Gd pairs at 3.73 Å, 2/3 at 6.46 Å and all at 13.91 Å", "energy_meV_per_magnetic_atom": -3.3}, {"order": "spins opposed in 1/3 of the Gd–Gd pairs at 3.73 Å, 2/3 at 6.46 Å and none at 13.91 Å", "energy_meV_per_magnetic_atom": -1.6}, {"order": "parallel spins", "energy_meV_per_magnetic_atom": 0}]}, "structure": {"cell": {"a": 3.73, "c": 13.911}, "sites": [["Gd", "1a", 0, 0, 0], ["Sc", "1b", 0, 0, 0.5], ["H", "1c", "1/3", "2/3", 0], ["H", "1f", "2/3", "1/3", 0.5], ["Br", "2h", "1/3", "2/3", 0.3707], ["Br", "2i", "2/3", "1/3", 0.1411]], "relaxed_in": "r²SCAN+rVV10", "starting_structure": "a calculated one from the Open Quantum Materials Database"}, "ground_state": {"method": "r²SCAN+rVV10", "program": "dft", "energy_above_hull_meV_per_atom": 23}, "notes_on_the_results": {"notes": ["By their coarse meshes of k-points, the list's energies can be several meV off.", "Spins are opposed in 2/3 of the Gd–Gd pairs at 3.73 Å. The spins form (110) layers 1.9 Å apart, two up and two down.", "This is the lowest state found from six collinear starts. The list's distances and energies, per Gd, are from rougher runs with fewer k-points, on the structure relaxed from parallel spins. With the full k-points, and relaxed only where that promised a gain, this state lies 3.3 meV per Gd below parallel spins. Relaxing this order promised next to no gain, so its structure is the one to which the parallel start relaxed. The list leaves out further states, from 0.0 up."]}}